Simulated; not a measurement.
{"formula": "Tl6MnCl8", "space_group": "Fm-3m", "property": "orbital make-up of the electronic states", "method": {"name": "r²SCAN+U+rVV10 (U = 1.7 eV on Mn), with Löwdin's projections of the states", "program": "our DFT code", "known_error": "In our tests on eleven compounds of Cr to Ni, VASP's U, which acts on other orbitals than our DFT code's, gave the d states 1 to 9 points more of the valence edge, in one made the lowest empty state another band's, and moved the d states' centre up by up to 0.4 eV and the anion's p down by up to 0.6 in the five where those were compared, while another choice of orbitals often changes a share by 10 to 60% of itself."}, "notes": ["Our DFT code projects the states on free atoms' orbitals, made orthogonal by Löwdin's method, and our own script averages over energy, so counts and shares are approximate.", "A shell's centre is the mean energy of the middle 80% of its filled states, over all its element's atoms, and its marks are the means around their 10% and 90% points. Its count includes its share of the bonds, so a formally empty shell has one too.", "Energies are from the valence-band top, and states are counted down to −12 eV, or −17 for Tl 6s, Tl 6p and Cl 3p. A shell may have gaps between its marks, so its centre is a mean and needn't be a level. Weight in a distant band can pull a mark far out, and the centre too.", "The U lowers the filled states of the shell that it acts on and raises the empty ones, so these figures depend on its size.", "The shares of the highest filled and the lowest empty state are means over any states that are degenerate with them. Those within 0.3 eV can differ, since a flatter band nearby can outweigh that state.", "The rest of the states lies in shells that aren't named, such as most elements' outer s, or in no orbital, as between the atoms. Most metals' empty p shells aren't projected on, so their neighbours' counts and shares take in part of that weight.", "These states are calculated without spin–orbit coupling, which would split Tl 6p.", "The remaining notes are on the crystal's structure and ground state.", "In our tests on five chlorides and bromides, the gap in r²SCAN with a U was up to 1.5 eV too narrow.", "With spin–orbit coupling a gap in r²SCAN+U+rVV10 is usually too narrow, so it needn't be nearer the real one than the gap without.", "r²SCAN+U+rVV10 can choose the wrong magnetic order, or give one to a crystal that really has none."], "caution": "The crystal's structure or ground state is in some doubt; see the notes after the results.", "structure": {"cell": {"a": 12.555}, "sites": [["Tl", "24d", 0, 0.25, 0.25], ["Mn", "4a", 0, 0, 0], ["Cl", "8c", 0.25, 0.25, 0.25], ["Cl", "24e", 0.2053, 0, 0]], "relaxed_in": "r²SCAN+U+rVV10 (U = 1.7 eV on Mn)", "starting_structure": "a calculated one, made by putting other elements into a structure from the Materials Project or the Crystallography Open Database and relaxing it with the learned potential PET-OMat"}, "values": {"filled_shells": {"Tl 6s": {"electrons_per_atom": 1.9, "centre_eV": -3.5, "lower_mark_eV": -5.0, "upper_mark_eV": -0.6}, "Tl 6p": {"electrons_per_atom": 0.8, "centre_eV": null, "lower_mark_eV": null, "upper_mark_eV": -1.5}, "Mn 3d": {"electrons_per_atom": 5.2, "centre_eV": -2.96, "lower_mark_eV": -4.0, "upper_mark_eV": -0.8}, "Cl 3p": {"electrons_per_atom": 5.5, "centre_eV": -2.31, "lower_mark_eV": -4.1, "upper_mark_eV": -0.8}}, "shares_within_0.3_eV_of_the_valence_band_top_percent": {"Cl 3p": 58, "Tl 6s": 37, "Mn 3d": 2, "Tl 6p": 2, "the rest": 1}, "shares_within_0.3_eV_of_the_conduction_band_bottom_percent": {"Tl 6p": 82, "Cl 3p": 2, "Tl 6s": 1, "the rest": 15}, "shares_of_the_highest_filled_state_percent": {"Cl 3p": 58, "Tl 6s": 38, "Mn 3d": 3, "the rest": 1}, "shares_of_the_lowest_empty_state_percent": {"Tl 6p": 85, "the rest": 15}, "other_spins_edge_below_the_valence_band_top_eV": 0.15, "other_spins_edge_above_the_conduction_band_bottom_eV": 0.01, "top_and_bottom_have_opposite_spins": false}, "ground_state": {"method": "r²SCAN+U+rVV10", "program": "our DFT code", "energy_above_hull_meV_per_atom": 55, "magnetic_order": "ferromagnetic", "kind_of_order_is_decided_in_this_method": false}, "notes_on_the_results": {"notes": ["Part of Tl 6p lies far down, among the s bands, which pull its lower mark down to −14.6 eV, and can pull its centre too, which comes out at −4.85 eV, so neither is given as a value.", "The remaining notes are on the crystal's structure and ground state.", "The magnetic order is undecided, since the lowest states are too close to rank with confidence. The spins lie 8.9 Å or more apart and hardly couple, so they would be paramagnetic at all but the lowest temperatures.", "The gap depends on the order: in r²SCAN+U+rVV10 and on the same k-points, another state, with opposed spins and no net moment, has a gap that is 0.07 eV wider."]}, "run_times": {"this_property": ["Our DFT code, r²SCAN+U+rVV10 single point with density of states (15 atoms, 4×4×4 k-mesh, 8×8×8 k-mesh for the density of states, spin-polarised): 53 s on 16 vCPUs (Intel Xeon)."]}}